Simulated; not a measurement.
{"fragment": "AlI3", "formula": "AlI3", "covered_by": "iPr-amd*, 2 in the cell, or 1.2 a nm²", "abbreviations": {"iPr-amd": "N,N'-diisopropylacetamidinate, C8H17N2"}, "face": "NiAl(110)", "about": "Part of a network of reactions for the thermal atomic layer deposition of NiAl on itself. The slab was cut from the crystal at rev-vdW-DF2's lattice (a = 2.881 Å), and is 6.2 Å thick, with its lowest 50% of atoms held and Al and Ni outermost. In rev-vdW-DF2 it had the lowest surface energy of 8 endings of 5 low-index faces that aren't polar, each in its smallest cell, at chemical potentials midway between those of the film's equilibria with its two neighbouring solids. In rev-vdW-DF2's tests of this slab with Cl, CO and an adatom, a finer k-mesh than the energies' moved an energy of adsorption by up to 0.02 eV (1.2%), a wider cell (where the site was the same) by 0.01 eV (1.1%), and more held layers by 0.04 eV (2.9%), where the percentages are of those energies' mean size.", "method": "Plane-wave PAW DFT in our DFT code. rev-vdW-DF2 made the structures and vibrations, from starts that learned potentials proposed, and r²SCAN+rVV10, optB88-vdW and RPBE are single points on those structures. optB88-vdW is close kin to rev-vdW-DF2, so their agreement shows little. RPBE has no dispersion, so it binds large fragments too weakly, to the slab and to each other. A star marks what is adsorbed. Energies are electronic, with no zero-point energy unless they say so. PET-MAD ran with D3 dispersion. The slab is Al56Ni56, with its lowest 56 atoms held, in a cell of 1.64 nm² by 27.5 Å, with a dipole correction. Its k-mesh is 2×2 shifted for structures and 3×3 for energies, which are extrapolated from a Gaussian smearing of 0.2 eV. Each energy had a search for lower electronic states. rev-vdW-DF2's also tested for a magnet, and the other methods have spin only where it found one. In a bond or a structure the slab's atoms are marked (s) and the layer's (l), and z is from the slab's highest atom under the layer alone. Atoms count as bonded within 1.22 times the sum of their covalent radii plus 0.1 Å, and hollows of different stacking aren't told apart. Wavenumbers are with the slab held still, so by the reduced mass the stretch of a bond to one of its atoms is too low, by up to about half where that atom is much the lighter. The layer is held still too, so the stretch of a heavy atom's bond to one of its light atoms can be several times too low. The layer's copies are spectators, and whatever the equation names is added to them. Every structure has that same count, which stay whole on the slab but are arranged anew, and its energy is taken against the layer alone, as its own search arranged it, which needn't be the lowest way. What is added can squeeze the spectators into the rest of a small cell, which can cost more than on a wide face at this coverage. Only a metal atom that is added, bare or in a complex, may bond to spectators, and not if one of its ligands is their like. Any other bond to one counts as another species, and so as another step. Whether such a layer would form, or last at a process's temperature, isn't tested here.", "the_layer_alone_in_rev-vdW-DF2": {"copies_by_their_bonds": {"N to 1 Al (×2)": 2}}, "known_errors": ["Against 9 binding energies of H, O and small molecules on Ru, Rh and Ir, derived from measurements, the mean absolute error was 0.33 eV (29% of the mean size) in rev-vdW-DF2, 0.49 (43%) in r²SCAN+rVV10, 0.33 (29%) in optB88-vdW and 0.29 (25%) in RPBE. In rev-vdW-DF2, all of them were too strong. RPBE's error is mostly that of NH₃ and two alkanes, which it binds too weakly or not at all. In rev-vdW-DF2, 7 differences between them of over 0.2 eV (0.61 on average) were 25% off, and 100% had the right sign. So rev-vdW-DF2 missed our pass mark (0.2 eV and 25%, with differences under 50% off and 85% right in sign). Trends between faces are barely tested. No measured case had a halogen, a precursor or a large ligand, or was on Mo or a compound.", "In all 26 whole reactions that were checked against tabulated enthalpies (of metal halides, carbonyls and RuO₄), all four methods put the way from the gaseous precursor to the film too far uphill, by a mean 1.6 to 1.9 eV a molecule (47% to 57% of the mean size). Their spread doesn't show this error, and how it's shared among the steps is unknown.", "That check is of clean faces. Among spectators only two values were checked, water's binding among O on Ru and CO's barrier to burning among O on Rh (with 0.44 of a layer, against the measured 0.5), and the mean absolute error was 0.18 eV (20% of the mean size) in rev-vdW-DF2, 0.33 (37%) in r²SCAN+rVV10, 0.18 (21%) in optB88-vdW and 0.27 (30%) in RPBE. These are too few for a pass.", "A lower arrangement may exist. A fragment that is no step's reactant has seldom had such a start.", "Of 161 random states and tops on covered faces, a search twice as long from another seed found one lower by over 0.1 eV for 29 (18%), by 1.12 eV at most, and only a higher one for 25. It found one for 1 of the 2 that had none.", "In 14 random cases with no spin in the narrower cells, VASP's r²SCAN+rVV10 gave the saddles' heights over their two ends within 0.008 eV of this program's on average (1.0% of their mean size), and 0.04 eV at worst."], "search": "The learned potential PET-MAD relaxed 56 starts, and then 32 changes to the lowest. The starts brought the free molecule down onto the layer or into a hole in it, or took its poses from the clean face, so a lower form may lie behind a barrier. Some were set aside, as it broke up (15 starts). Another learned potential relaxed the lowest again. DFT relaxed 6 of the proposed structures.", "reaction": "AlI3(g) → AlI3*", "its_energy_eV": {"covered": {"rev-vdW-DF2": -1.87, "r²SCAN+rVV10": -2.28, "optB88-vdW": -1.81, "RPBE": 0.53, "range": "2.81 eV, 173% of their mean size (0.47 eV without RPBE)", "signs": "differ, but only by RPBE's"}, "clean": {"rev-vdW-DF2": -2.06, "r²SCAN+rVV10": -2.22, "optB88-vdW": -2.06, "RPBE": -0.83}}, "rise_from_the_clean_face_eV": {"rev-vdW-DF2": 0.19, "r²SCAN+rVV10": -0.07, "optB88-vdW": 0.25, "RPBE": 1.36, "range": "1.43 eV, 306% of their mean size (0.32 eV without RPBE)", "signs": "differ"}, "entrance": "PET-MAD pressed the molecule through the layer onto the slab and lifted it off in several ways, and DFT relaxed only the highest point of the lowest one or two, with the height of its centre held and springs that keep its bonds from stretching far, which can raise it. A point whose layer then moved by over 0.8 Å is passed over, so the easiest way in may be lower. It lay 5.8 Å from the slab, and at -0.31 eV against the free molecule in rev-vdW-DF2. So no clear barrier over the gas was seen, but the potential may hide one further in. The layer moved by up to 0.4 Å in that relaxation, so a point further in may lie higher.", "in_rev-vdW-DF2": {"bonded": "Al to 2 Al and 2 Ni; I to 2 Al and 2 Ni", "bonded_on_the_clean_face": "Al to 2 Al and 1 Ni; I to 1 Al (×2); I to 1 Ni", "bonds_to_the_slab_Å": {"Al1–Ni(s)": [2.34, 2.59], "Al1–Al(s)": [2.92, 2.96], "I3–Ni(s)": [2.62, 2.71], "I3–Al(s)": [2.97, 3.18]}, "own_bonds_Å": {"Al1–I2": 2.61, "Al1–I4": 2.61}, "bader_charge_e": -0.16, "bader_charges_e": {"Al1": 1.61, "I2": -0.69, "I3": -0.38, "I4": -0.7}, "work_function_eV": {"the_layer_alone": 3.48, "with_it": 3.97}, "wavenumbers_cm-1": "21 31 41 50 54 62 75 100 105 139 289 333", "to_the_nearest_spectators_Å": ["I2–H(l) 2.99", "I2–C(l) 3.51"], "structure_Å": "Al1 0.00 0.00 1.72; I2 1.47 -1.24 3.49; I3 2.66 2.06 1.86; I4 -1.61 1.39 3.23; Al(s) 1.51 -1.52 -0.26; Al(s) -0.99 1.95 -0.26; Ni(s) -0.87 -0.58 -0.37; Ni(s) 1.35 1.00 -0.25; Al(s) 3.84 0.09 -0.33; Al(s) 1.36 3.61 -0.32; Ni(s) 3.78 2.64 -0.43; H(l) 4.34 -0.75 2.81; C(l) -1.26 -3.40 3.06"}, "notes": ["Some of the clean face's values are from a cell of another width."], "doubts": ["Some of these results are doubtful; see the notes after them."], "notes_on_the_results": {"doubts": ["AlI3* is 0.22 eV higher in rev-vdW-DF2 in the lowest pose found with no bond past the usual limit.", "In rev-vdW-DF2 2 of 6 starts of AlI3* didn't stay as they were. The lowest of those became AlI2* + I*, 0.06 eV below the given state, which may be short-lived.", "On PET-MAD 15 of 56 starts of AlI3* broke up, so it may split where it reaches the slab, as most of those starts put it in a ready hole in the layer. Its state is only the lowest that stayed whole.", "On PET-MAD 35 of 112 starts of AlI3* on the clean face broke up, so it may split as it lands. Its state is only the lowest that stayed whole."]}, "run_times": ["a search for a fragment's layers with the learned potential PET-MAD (274 atoms): 4,321 s on 16 vCPUs (AMD EPYC).", "anneals by molecular dynamics, and relaxations with a learned potential, and not DFT (166 atoms): 145 s on one shared H100.", "relaxations with a learned potential, and not DFT, 2 runs (166 to 170 atoms): 3 s each on one shared H100.", "rev-vdW-DF2 relaxation of a slab in our DFT code, 10 runs (166 to 170 atoms): 204 to 1,444 s each on 16 vCPUs (AMD EPYC, Intel Xeon).", "rev-vdW-DF2 single point on a slab in our DFT code, with a search for lower electronic states, 4 runs (166 to 170 atoms): 94 to 955 s each on 16 vCPUs (AMD EPYC, Intel Xeon).", "a search for a fragment's poses with the learned potential PET-MAD (116 atoms): 779 s on 16 vCPUs (AMD EPYC).", "a search for a fragment's poses among spectators with the learned potential PET-MAD (170 atoms): 1,654 s on 16 vCPUs (AMD EPYC).", "r²SCAN+rVV10 single point on a slab in our DFT code, with a search for lower electronic states, 3 runs (166 to 170 atoms): 281 to 548 s each on 16 vCPUs (AMD EPYC, Intel Xeon).", "optB88-vdW single point on a slab in our DFT code, with a search for lower electronic states, 3 runs (166 to 170 atoms): 86 to 318 s each on 16 vCPUs (AMD EPYC, Intel Xeon).", "RPBE single point on a slab in our DFT code, with a search for lower electronic states, 3 runs (166 to 170 atoms): 63 to 140 s each on 16 vCPUs (AMD EPYC, Intel Xeon).", "rev-vdW-DF2 force constants of an adsorbate by finite differences in our DFT code (170 atoms): 890 s on 16 vCPUs (Intel Xeon).", "rev-vdW-DF2 relaxation with a molecule's height held in our DFT code, with the learned potential PET-MAD choosing the steps, 2 runs (170 atoms): 388 to 479 s each on 16 vCPUs (Intel Xeon)."]}